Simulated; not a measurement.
{"formula": "C7H4ONBr", "space_group": "P2_1", "property": "refractive index and optical absorption", "method": {"name": "r²SCAN+rVV10 by independent particles, moved to HSE06's gap, without excitons, local fields, phonons or spin–orbit coupling", "program": "dft", "known_error": "In our tests on three crystals of molecules or rare-gas atoms the refractive index was 6 to 9% too high, partly because their relaxed cells are denser than the measured ones."}, "notes": ["Local fields, which are strong in a molecule or a molecular ion, would lower the index most along its bonds, and can halve the birefringence, though they hardly changed a carbonate's.", "The onsets rest on HSE06's gap, which is too narrow in such crystals, and leave out excitons, which lower a real edge and so take back much of that error, or reverse it. In our two tests, that gap lay 0.3 and 0.4 eV above the measured edge of absorption.", "The remaining notes are on the crystal's structure and ground state.", "In a crystal of molecules, the gap in r²SCAN+rVV10 was typically 35 to 45% narrower than by G₀W₀ in our tests."], "structure": {"cell": {"a": 3.771, "b": 9.518, "c": 8.854, "beta": 96.94}, "sites": [["C", "2a", 0.0355, 0, 0.2877], ["C", "2a", 0.079, 0.2588, 0.2714], ["C", "2a", 0.109, 0.7492, 0.87], ["C", "2a", 0.1582, 0.4927, 0.8594], ["C", "2a", 0.1575, 0.132, 0.3525], ["C", "2a", 0.1626, 0.904, 0.3967], ["C", "2a", 0.2199, 0.6169, 0.9348], ["H", "2a", 0.154, 0.7909, 0.4058], ["H", "2a", 0.1675, 0.3592, 0.3189], ["H", "2a", 0.1761, 0.844, 0.9347], ["H", "2a", 0.2488, 0.393, 0.9084], ["O", "2a", 0.3403, 0.9714, 0.5145], ["N", "2a", 0.3409, 0.1164, 0.4892], ["Br", "2a", 0.4499, 0.6175, 0.1379]], "relaxed_in": "r²SCAN+rVV10", "starting_structure": "a measured one from the Crystallography Open Database"}, "values": {"refractive_index_at_long_wavelengths": 1.91, "electronic_permittivity": 3.64, "refractive_index_at_589_nm": 1.99, "refractive_index_at_589_nm_by_polarisation": {"at 24° from a": 1.58, "along b": 2.09, "at 31° from c": 2.24}, "birefringence_at_long_wavelengths": 0.581, "birefringence_at_589_nm": 0.662, "abbe_number": 13, "onset_of_direct_absorption_at_1_per_μm_eV": 3.5, "onset_above_band_gap_eV": 0.0, "onset_of_direct_absorption_at_10_per_μm_eV": 3.54, "direct_absorption_at_589_nm_per_μm": 0, "efficiency_of_an_ideal_solar_cell_0.5_μm_thick_by_direct_absorption_percent": 1.2}, "ground_state": {"method": "r²SCAN+rVV10", "program": "dft", "energy_above_hull_meV_per_atom": 459, "magnetic_order": "none"}, "notes_on_the_results": {"notes": ["Every transition is moved up by 0.72 eV, which makes the least direct gap 3.50 eV, as in HSE06. That is also its band gap.", "The transition across r²SCAN+rVV10's least direct gap, at Γ, is weak: its Kane energy 2|p|²/m is 0.37 eV, as a mean over polarisations. The first transition at that point whose mean Kane energy is 1 eV or more lies 0.96 eV higher. But absorption is strong just above that gap, so the transition across the least direct gap doesn't describe the edge.", "Some polarisation reaches 1 per μm at 3.50 eV, and at 3.62 eV all of them do, a spread of 0.13 eV. The first polarisation lies along b and the last at 34° from c, 90° apart.", "Up to 10 eV, the mean ε₂, smoothed by 0.1 eV, has 5 peaks, of which the lowest in energy and the most prominent are 4.6 at 3.7 eV, 3.6 at 5.0 eV, 4.2 at 5.6 eV and 2.0 at 7.7 eV."]}, "run_times": {"this_property": ["HSE06 single point with band energies (28 atoms, 45 k-points, bands at 8 k-points): 29 s on 16 vCPUs (AMD EPYC).", "r²SCAN+rVV10 single point with independent-particle optics (28 atoms, 48 k-points, 124 bands, k·p interpolation between the k-points): 19 s on 16 vCPUs (AMD EPYC).", "r²SCAN+rVV10 single point with independent-particle optics (28 atoms, 48 k-points, 1 k-point for the optics, 41 empty bands): 16 s on 16 vCPUs (AMD EPYC).", "Together these used 17 vCPU-minutes."]}}